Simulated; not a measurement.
{"reaction": "Mg(OiPr)2 → MgH(OiPr) + Me2CO", "what": "β-Hydride elimination from OiPr in diisopropoxomagnesium, in the gas", "ligands": {"OiPr": "isopropoxo"}, "about": "Each species is calculated as one uncharged molecule in vacuum, in its lowest form found, whatever its form in a real solid, liquid or vapour. Molecules are chosen to fill series, and some have never been made.", "series": ["β-Hydride elimination from OiPr in M(OiPr)2, in the gas", "β-Hydride elimination from X in MgX2, in the gas"], "method": {"program": "The DFT code, in Gaussian basis sets, with all electrons and scalar relativity (X2C).", "structures": "Shapes, conformers and spins were searched with the learned potential OrbMol-v2. The lowest few of each spin were then relaxed in PBE0-D3(BJ), which also gave the harmonic vibrations. That used x2c-TZVPPall on C and H, and the energies' basis on other atoms.", "energies": "Single points on those structures, each with a search for lower electronic states, in x2c-TZVPPall (quadruple zeta from K on) with added diffuse functions, and with no counterpoise correction. Open shells are unrestricted, and so is a singlet where that lowers it. Each species has the spin that is lowest in ωB97M-V, which is the main method. ωB97M(2) is a double hybrid.", "CCSD(T)": "On restricted Hartree–Fock orbitals, in x2c-TZVPPall, plus MP2's change on going to x2c-QZVPPall with added diffuse functions. Hf to Hg instead have cc-pwCVTZ-PP and cc-pwCVQZ-PP, with core potentials. The valence is correlated, with any shells just under it, and the rest is frozen. It isn't extrapolated to a complete basis.", "thermal_terms": "An ideal gas at 1 bar, of rigid rotors with PBE0-D3(BJ)'s unscaled harmonic vibrations. The entropy of modes under about 100 cm⁻¹ is damped by Grimme's formula. Only one conformer counts, so entropies and free energies of floppy molecules are rough. All the methods share these terms, and the spin–orbit shift.", "charges_and_bond_orders": "Intrinsic charges and spin populations come from the DFT code's own form of intrinsic atomic orbitals, and bond orders are Wiberg–Mayer indices in similar orbitals.", "spin_orbit_coupling": "Only degenerate radicals' first-order lowering is counted, from their PBE0 orbitals, or for a free atom from the DFT code's built-in PBE atom."}, "check_against_measurements": "This kind of step is unchecked, as the check had no such case. On 16 measured enthalpies of reductive elimination (of H2, CH4, SiH4 or a halogen, mostly from groups 13 and 14), ωB97M-V is off by a mean of 11 kJ/mol (3.7%), and passes the marks that were set beforehand.", "check_of_the_search": "Of 139 random reactions that were searched again, with 2.5 times the effort and other random starts, 0 of 263 species and 2 of 32 saddles came out over 4 kJ/mol lower. The largest fall in a barrier was 41 kJ/mol (13%). The reaction enthalpies moved by a mean of 0.1 kJ/mol (0.04%). That leaves out 1 whose repeat hadn't ended.", "products_less_reactants": {"enthalpy_at_298_K_kJ_per_mol": {"ωB97M-V": 149.2, "PBE0-D3(BJ)": 154.9, "r²SCAN-D4": 155.5, "ωB97M(2)": 150.7, "CCSD(T)": 163.3}, "agreement": "The 5 values agree on its sign. They span 14 kJ/mol, or 9% of ωB97M-V's.", "its_parts_kJ_per_mol": {"ωB97M-V electronic energy": 171.0, "spin–orbit shift": 0.0, "PBE0-D3(BJ) zero-point energy": -23.5, "heating to 298 K": 1.8}, "PBE0-D3(BJ)_entropy_at_298_K_J_per_mol_K": 167, "ωB97M-V_Gibbs_energy_at_1_bar_kJ_per_mol": {"298 K": 99, "500 K": 63, "700 K": 27}, "D3(BJ)_dispersion's_part_of_PBE0's_value_kJ_per_mol": 6.6}, "barrier": {"path": "One step, in the reactant's spin, in which a hydrogen moves from the ligand's β carbon to the centre, through a four-membered ring. No other mechanism was searched, and one may be faster.", "search": "It's the lowest found in 32 tries with the learned potential OrbMol-v2, refined in PBE0-D3(BJ). It was followed downhill to both sides in PBE0-D3(BJ) too.", "check_against_measurements": "This reaction counts as unchecked, as the check had too few cases like it. A check on 9 measured activation energies (of β-hydride elimination from alkyls of B, Al and Ga, and of the decay of SiH4, Si2H6 and GeH4) missed its marks, as only 5 gave a saddle in PBE0. With ωB97M-V added for such saddles, 9 of the same cases give one, and ωB97M-V is off by a mean of 10 kJ/mol (6.3%), and most on Si2H6, whose saddle lies under its products. Its changes between like molecules are 83% off, and too few are clear for a verdict.", "notes": ["In enthalpy the saddle lies below the separate products, so parting those takes more than this barrier."], "from_the_separate_reactants_to_the_saddle_without_tunnelling": {"enthalpy_at_298_K_kJ_per_mol": {"ωB97M-V": 114.4, "PBE0-D3(BJ)": 112.2, "r²SCAN-D4": 103.1, "ωB97M(2)": 118.4, "CCSD(T)": 125.4}, "agreement": "The 5 values agree on its sign. They span 22 kJ/mol, or 19% of ωB97M-V's.", "its_parts_kJ_per_mol": {"ωB97M-V electronic energy": 133.0, "spin–orbit shift": 0.0, "PBE0-D3(BJ) zero-point energy": -18.1, "heating to 298 K": -0.5}, "PBE0-D3(BJ)_entropy_at_298_K_J_per_mol_K": 1, "ωB97M-V_Gibbs_energy_at_1_bar_kJ_per_mol": {"298 K": 114, "500 K": 113, "700 K": 111}, "D3(BJ)_dispersion's_part_of_PBE0's_value_kJ_per_mol": -1.8}, "saddle_in_PBE0-D3(BJ)": {"imaginary_wavenumber_cm⁻¹": 365, "breaking": [{"bond": "C–H", "length_Å": 2.037, "order": 0.21}, {"bond": "Mg–O", "length_Å": 1.992, "order": 0.1}], "forming": [{"bond": "Mg–H", "length_Å": 1.782, "order": 0.29}], "moving_hydrogen's_intrinsic_charge_e": -0.56, "centre's_intrinsic_charge_e": 1.62, "atoms_Å": "Mg 0.000 0.000 0.000; C -2.838 2.713 -0.087; C -2.649 1.436 -0.894; C -3.809 0.476 -0.672; O -1.451 0.833 -0.584; H -2.003 3.395 -0.259; H -3.765 3.226 -0.355; H -2.870 2.476 0.981; H -2.651 1.716 -1.962; H -4.764 0.925 -0.959; H -3.664 -0.432 -1.260; H -3.863 0.197 0.384; C 3.281 -0.900 -0.085; C 1.940 -1.547 0.067; C 1.841 -2.654 1.068; O 1.084 -1.442 -0.845; H 3.220 -0.016 -0.715; H 3.934 -1.630 -0.578; H 3.715 -0.649 0.880; H 1.198 -0.118 1.314; H 2.299 -2.378 2.015; H 0.807 -2.954 1.218; H 2.390 -3.509 0.655"}}, "rates": {"method": "Transition-state theory for this one path, with no tunnelling or recrossing. It's capped where the step or its reverse would outrun the collisions of hard spheres 5 Å across. It's the forward rate alone, in the high-pressure limit, so a small molecule at a reactor's pressure can be far slower, and a surface far faster. The rates aren't checked against measurements, and an error of 10 kJ/mol changes one 8-fold at 300 °C. The methods share their entropies, whose error can be tenfold too, and isn't in the spread.", "200 °C": {"log10_of_the_rate_per_s": {"ωB97M-V": 0.5, "PBE0-D3(BJ)": 0.8, "r²SCAN-D4": 1.6, "ωB97M(2)": 0.1, "CCSD(T)": -0.7}, "spread_across_methods_in_powers_of_ten": 2.3, "in_ωB97M-V": {"set_by": "the saddle", "ΔH_kJ_per_mol": 115, "log10_of_the_prefactor_of_exp(−ΔH/RT)_per_s": 13.2}}, "300 °C": {"log10_of_the_rate_per_s": {"ωB97M-V": 2.9, "PBE0-D3(BJ)": 3.0, "r²SCAN-D4": 3.9, "ωB97M(2)": 2.5, "CCSD(T)": 1.8}, "spread_across_methods_in_powers_of_ten": 2.0, "in_ωB97M-V": {"set_by": "the saddle", "ΔH_kJ_per_mol": 115, "log10_of_the_prefactor_of_exp(−ΔH/RT)_per_s": 13.3}}, "400 °C": {"log10_of_the_rate_per_s": {"ωB97M-V": 4.5, "PBE0-D3(BJ)": 4.7, "r²SCAN-D4": 5.4, "ωB97M(2)": 4.2, "CCSD(T)": 3.7}, "spread_across_methods_in_powers_of_ten": 1.7, "in_ωB97M-V": {"set_by": "the saddle", "ΔH_kJ_per_mol": 115, "log10_of_the_prefactor_of_exp(−ΔH/RT)_per_s": 13.4}}}, "species": [{"species": "Mg(OiPr)2", "name": "diisopropoxomagnesium", "formula": "C6H14MgO2", "spin": "singlet", "starts_relaxed": {"by the learned potential": 32, "by DFT, until clearly higher": 2}, "in_PBE0-D3(BJ)": {"bonds_to_the_centre": [{"ligand": "OiPr", "count": 2, "distances_Å": {"Mg–O": 1.76}, "bond_order": 0.31, "relaxed_force_constant_N_per_m": 341, "ligand's_intrinsic_charge_e": -0.88}], "angles_degrees": {"O–Mg–O": [179]}, "centre's_charge_e": {"intrinsic": 1.75, "Bader": 1.77}, "dipole_moment_D": 0.0, "highest_filled_level_eV": -7.07, "orbital_gap_eV": 6.02, "zero_point_energy_kJ_per_mol": 512.7, "entropy_at_298_K_J_per_mol_K": 476, "strongest_harmonic_infrared_bands_[cm⁻¹,km/mol]": [[143, 134], [1274, 848], [2951, 130], [3114, 149], [3123, 135]], "atoms_Å": "Mg 0.000 0.000 0.000; C -2.841 2.640 -0.262; C -2.645 1.335 -1.018; C -3.796 0.375 -0.763; O -1.439 0.751 -0.680; H -2.009 3.319 -0.456; H -3.768 3.137 -0.556; H -2.881 2.446 0.814; H -2.637 1.571 -2.095; H -4.752 0.806 -1.072; H -3.643 -0.554 -1.315; H -3.855 0.137 0.302; C 3.706 -1.176 0.024; C 2.595 -1.419 1.034; C 2.303 -2.903 1.182; O 1.451 -0.730 0.676; H 3.906 -0.107 -0.070; H 3.409 -1.557 -0.957; H 4.632 -1.675 0.320; H 2.944 -1.047 2.011; H 3.187 -3.454 1.513; H 1.506 -3.062 1.911; H 1.979 -3.318 0.223"}}, {"species": "MgH(OiPr)", "name": "hydrido(isopropoxo)magnesium", "formula": "C3H8MgO", "spin": "singlet", "starts_relaxed": {"by the learned potential": 32, "by DFT, until clearly higher": 1}, "in_PBE0-D3(BJ)": {"bonds_to_the_centre": [{"ligand": "H", "count": 1, "distances_Å": {"Mg–H": 1.69}, "bond_order": 0.64, "relaxed_force_constant_N_per_m": 156, "ligand's_intrinsic_charge_e": -0.57}, {"ligand": "OiPr", "count": 1, "distances_Å": {"Mg–O": 1.766}, "bond_order": 0.27, "relaxed_force_constant_N_per_m": 345, "ligand's_intrinsic_charge_e": -0.89}], "angles_degrees": {"H–Mg–O": [179]}, "centre's_charge_e": {"intrinsic": 1.46, "Bader": 1.63}, "dipole_moment_D": 0.09, "highest_filled_level_eV": -7.08, "orbital_gap_eV": 6.41, "zero_point_energy_kJ_per_mol": 269.7, "entropy_at_298_K_J_per_mol_K": 347, "strongest_harmonic_infrared_bands_[cm⁻¹,km/mol]": [[324, 481], [1268, 327], [1656, 191], [3115, 73], [3123, 68]], "atoms_Å": "Mg 0.000 0.000 0.000; H 0.359 -0.358 1.612; C 0.077 -0.358 -3.899; C -0.692 0.605 -3.008; C -2.192 0.469 -3.219; O -0.367 0.406 -1.680; H -0.134 -0.181 -4.956; H 1.151 -0.247 -3.739; H -0.201 -1.389 -3.661; H -0.406 1.630 -3.298; H -2.731 1.167 -2.577; H -2.469 0.670 -4.257; H -2.513 -0.546 -2.969"}}, {"species": "Me2CO", "name": "acetone", "formula": "C3H6O", "smiles": "CC(C)=O", "spin": "singlet"}], "run_times": ["search over shapes, conformers and spins, with the learned potential OrbMol-v2, 3 runs (10 to 23 atoms): 17 to 78 s each on 4 vCPUs (AMD EPYC, Intel Xeon).", "PBE0-D3(BJ) relaxations and vibrations, in the DFT code (23 atoms): 197 s on 8 vCPUs (AMD EPYC).", "single points in four functionals, with PBE0's charges and bond orders, in the DFT code, 2 runs (23 atoms): 104 to 114 s each on 8 vCPUs (AMD EPYC).", "PBE0-D3(BJ) relaxations and vibrations, in the DFT code, 2 runs (10 to 13 atoms): 15 to 79 s each on 4 vCPUs (AMD EPYC).", "single points in four functionals, with PBE0's charges and bond orders, in the DFT code, 2 runs (10 to 13 atoms): 29 to 84 s each on 4 vCPUs (AMD EPYC, Intel Xeon).", "CCSD(T) in a triple-zeta basis, and MP2 in a quadruple-zeta one, in the DFT code, 2 runs (23 atoms): 570 to 612 s each on 32 vCPUs (Intel Xeon).", "CCSD(T) in a triple-zeta basis, and MP2 in a quadruple-zeta one, in the DFT code (13 atoms): 36 s on 16 vCPUs (AMD EPYC).", "CCSD(T) in a triple-zeta basis, and MP2 in a quadruple-zeta one, in the DFT code (10 atoms): 11 s on 8 vCPUs (AMD EPYC).", "search for the saddle point, with the learned potential OrbMol-v2 (23 atoms): 374 s on 4 vCPUs (AMD EPYC).", "PBE0-D3(BJ) saddle search and vibrations, in the DFT code (23 atoms): 571 s on 8 vCPUs (AMD EPYC)."]}